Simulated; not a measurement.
{"formula": "Sr2Pt3Zn6", "space_group": "P-62m", "property": "orbital make-up of the electronic states", "method": {"name": "r²SCAN, with Löwdin's projections of the states", "program": "our DFT code", "known_error": "In our tests on 61 crystals, our DFT code and VASP agreed within 0.05 eV on a centre and 1 point on a share nine times in ten, but another choice of orbitals often changes a share by 10 to 60% of itself, and typically moves a centre by 0.1 eV, or by 0.3 for an early metal's d and 0.7 for a metal's p."}, "notes": ["Our DFT code projects the states on free atoms' orbitals, made orthogonal by Löwdin's method, and our own script averages over energy, so counts and shares are approximate.", "A shell's centre is the mean energy of the middle 80% of its filled states, over all its element's atoms, and its marks are the means around their 10% and 90% points. Its count includes its share of the bonds, so a formally empty shell has one too.", "In our tests against measurement (in arXiv:1505.05245 and arXiv:2007.11150), r²SCAN put the d states of Zn and Cd 1.6 to 3.2 eV too high.", "Energies are from the Fermi level, and states are counted down to −12 eV, or −17 for Zn 3d. A shell may have gaps between its marks, so its centre is a mean and needn't be a level. Weight in a distant band can pull a mark far out, and the centre too.", "Densities of states are of both spins, and are converged to about 5%, except beside narrow peaks and in dips. Those at the Fermi level are averaged over about 0.1 eV, so beside a steep edge they take in its tail.", "The empty d shell of Sr is projected on for the shares, and not for the counts.", "The d shell of Sr is wide enough to take in part of the neighbours' states, so its weight at the Fermi level can be too high.", "These states are calculated without spin–orbit coupling, which would split Pt 5d."], "caution": "Some of these results are doubtful; see the notes after them.", "structure": {"cell": {"a": 7.73, "c": 4.178}, "sites": [["Sr", "2c", "1/3", "2/3", 0], ["Pt", "3g", 0.3744, 0, 0.5], ["Zn", "3f", 0.189, 0, 0], ["Zn", "3g", 0.712, 0, 0.5]], "relaxed_in": "r²SCAN", "starting_structure": "a calculated one from the Alexandria database"}, "values": {"filled_shells": {"Pt 5d": {"electrons_per_atom": 9.5, "centre_eV": -3.08, "lower_mark_eV": -4.6, "upper_mark_eV": -2.0}, "Zn 3d": {"electrons_per_atom": 10.0, "centre_eV": -7.4, "lower_mark_eV": -7.9, "upper_mark_eV": -6.9}}, "states_at_the_fermi_level_per_eV_per_atom": 0.34, "mean_states_per_eV_per_atom_in_ranges_from_the_fermi_level": {"−1.5 to 0 eV": 0.33, "−0.3 to 0 eV": 0.35, "0 to 0.3 eV": 0.35, "0 to 1.5 eV": 0.43}, "shares_at_the_fermi_level_percent": {"Sr 4d": 20, "Pt 5d": 13, "Zn 3d": 1, "the rest": 67}, "states_at_the_fermi_level_per_eV_per_atom_of_its_element": {"Sr 4d": 0.36, "Pt 5d": 0.16, "Zn 3d": 0.007}}, "ground_state": {"method": "r²SCAN", "program": "our DFT code", "energy_above_hull_meV_per_atom": 71, "magnetic_order": "none"}, "notes_on_the_results": {"notes": ["Within 1.5 eV of the Fermi level the density of states, per eV and atom and averaged over about 0.1 eV, is highest (0.47) at +0.60 eV. Within 1.5 eV of the Fermi level it is lowest (0.25) at −0.70 eV.", "The rest of the states lies in shells that aren't named, such as most elements' outer s, or in no orbital, as between the atoms. At the Fermi level it is so large that the named shells are a poor description. Most metals' empty p shells aren't projected on, so their neighbours' counts and shares take in part of that weight."]}, "run_times": {"this_property": ["Our DFT code, r²SCAN single point with density of states, 2 runs (11 atoms, 324 k-points, 1,600-point k-mesh for the density of states): 34 s each on 16 vCPUs (AMD EPYC).", "Of these, the runs added for the analysis of the shells (methods run: r²SCAN) used 9.1 vCPU-minutes.", "Of these, the runs added for the analysis of the Fermi level (methods run: r²SCAN) used 9.1 vCPU-minutes.", "A calculation may also rest on runs that weren't added for it."]}}